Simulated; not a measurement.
{"formula": "Al2SbP", "space_group": "I-42d", "property": "surface energy and band edges", "of": {"face": "(1 1 0)", "termination": "Al, with SbP at 0.16 Å beneath it as cut"}, "method": {"name": "r²SCAN+rVV10 on a slab, with HSE06 for the band edges that are marked so", "program": "dft", "known_error": "In our tests on ten faces, ionisation energies were on average 0.4 eV off in HSE06 and 0.8 in r²SCAN, and up to 1.1 and 1.7 too low (MgO), and seven faces' affinities 0.3 and 0.4 eV off on average, and up to 0.9 and 1.2; the surface energy is untested."}, "notes": ["The band edges are the crystal's own, and leave out the face's states in the gap.", "The cut breaks 4.2 Al–P (2.39 Å) and 4.2 Al–Sb (2.65 Å) bonds per nm², for the two new faces together.", "The slab is bare and stoichiometric. A learned potential (PET-OMat) chose its cut and starting positions, from which r²SCAN+rVV10 relaxed it, with its middle held. A reconstruction may have been missed.", "The values leave out spin–orbit coupling.", "The remaining notes are on the crystal's structure and ground state.", "The gap in r²SCAN+rVV10 is typically 20 to 30% too narrow, by our tests."], "structure": {"cell": {"a": 5.814, "c": 11.541}, "sites": [["Al", "8d", 0.2879, 0.25, 0.125], ["Sb", "4a", 0, 0, 0], ["P", "4b", 0, 0, 0.5]], "relaxed_in": "r²SCAN+rVV10", "starting_structure": "a calculated one from the Alexandria database", "slab": {"atoms": 40, "thickness_A": 20.6, "surface_cell": {"a": 7.09, "b": 7.09, "gamma": 109.1}}}, "values": {"surface_energy_J_per_m2": 0.92, "ionisation_energy_eV": 5.41, "electron_affinity_eV": 3.95, "ionisation_energy_hse06_eV": 5.58, "electron_affinity_hse06_eV": 3.79, "gap_at_face_eV": 1.1, "empty_surface_states_below_conduction_bottom_eV": 0.36, "tensile_surface_stress_averaged_over_directions_N_per_m": 0.6, "outer_atoms_move_out_from_slab_middle_A": {"Al": -0.55}}, "ground_state": {"method": "r²SCAN+rVV10", "program": "dft", "energy_above_hull_meV_per_atom": 36, "magnetic_order": "none"}, "run_times": {"this_property": ["The learned potential PET-OMat, first guess at the structure, which DFT may not use (8 atoms): 7 s on 4 vCPUs (Intel Xeon).", "The learned potential PET-OMat, screening and relaxations of candidate slabs, 4 runs (at most 128 atoms): from 41 s (1 face) to 3.4 min (13 faces) on 16 vCPUs, summing to 6.3 min.", "r²SCAN+rVV10 relaxation in a fixed cell, 2 runs (24 atoms, 9 k-points, cell with vacuum): 46 s (4 steps) and 50 s (6 steps) on 4 vCPUs (Intel Xeon).", "r²SCAN+rVV10 relaxation in a fixed cell (40 atoms, 9 k-points, cell with vacuum, 5 steps): 62 s on 16 vCPUs (Intel Xeon).", "r²SCAN+rVV10 single point, 5 runs: from 4 s (8 atoms, 54 k-points) to 42 s (24 atoms, 16 k-points, cell with vacuum) on 4 vCPUs, summing to 1.9 min.", "r²SCAN+rVV10 single point with band energies, 4 runs (cell with vacuum): from 40 s (32 atoms, 16 k-points, bands at 28 k-points) to 3.9 min (64 atoms, 50 k-points, bands at 18 k-points) on 16 vCPUs, summing to 7.2 min.", "r²SCAN+rVV10 single point with band energies (8 atoms, 75 k-points, bands at 1 k-point): 6 s on 4 vCPUs (AMD EPYC).", "HSE06 single point with band energies (8 atoms, 75 k-points, bands at 3 k-points): 11 s on 16 vCPUs (AMD EPYC).", "r²SCAN+rVV10 single point, 5 runs: from 10 s (8 atoms, 60 k-points) to 23 s (16 atoms, 105 k-points) on 4 vCPUs (AMD EPYC), summing to 91 s.", "r²SCAN+rVV10 single point, 13 runs: from 16 s (32 atoms, 16 k-points, cell with vacuum) to 2.6 min (64 atoms, 50 k-points, cell with vacuum) on 16 vCPUs (AMD EPYC), summing to 11 min.", "HSE06 single point, 4 runs (cell with vacuum): from 21 s (24 atoms, 4 k-points) to 3.0 min (48 atoms, 8 k-points) on 16 vCPUs (AMD EPYC), summing to 5.9 min.", "r²SCAN+rVV10 relaxation in a fixed cell, 6 runs (cell with vacuum): from 18 s (32 atoms, 9 k-points, 5 steps) to 2.0 min (48 atoms, 21 k-points, 15 steps) on 16 vCPUs (AMD EPYC), summing to 6.3 min.", "r²SCAN+rVV10 single point with band energies (8 atoms, 32 k-points, bands at 1 k-point): 6 s on 4 vCPUs (Intel Xeon 6975P-C).", "Together these used 10 vCPU-hours.", "These runs were for 5 cuts of its faces together."]}}